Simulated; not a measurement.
{"formula": "BiFe2GaO6", "space_group": "C2/c", "property": "Bader charges", "method": {"name": "r²SCAN+U (U = 2.5 eV on Fe), with Bader's analysis of the density", "program": "our DFT code", "known_error": "In our tests on over 100 crystals, our DFT code's and VASP's mean charges of an element differed by 0.01 e in the median, and by about 0.3 e at most, in perchlorates, where our DFT code's match a calculation with all the electrons."}, "notes": ["A Bader charge is not an oxidation state: in a salt it's usually smaller, and in an alloy it also counts how the atoms share the space.", "Our own script averages the atoms' charges, and gives any maximum of the density on a bond between two like atoms of a non-metal or metalloid to those atoms.", "The values leave out spin–orbit coupling.", "The remaining notes are on the crystal's structure and ground state.", "In our tests on oxides, the gap in r²SCAN with a U missed measured ones by 0.5 eV on average, and was about as often too wide as too narrow.", "With spin–orbit coupling a gap in r²SCAN+U is usually too narrow, so it needn't be nearer the real one than the gap without.", "r²SCAN+U can choose the wrong magnetic order, or give one to a crystal that really has none."], "structure": {"cell": {"a": 9.074, "b": 10.951, "c": 6.173, "beta": 116.18}, "sites": [["Bi", "4e", 0, 0.1012, 0.25], ["Fe", "8f", 0.1311, 0.4211, 0.1665], ["Ga", "4e", 0, 0.804, 0.25], ["O", "8f", 0.1005, 0.2566, 0.0542], ["O", "8f", 0.1236, 0.4449, 0.4671], ["O", "8f", 0.1234, 0.0743, 0.6819]], "relaxed_in": "r²SCAN+U (U = 2.5 eV on Fe)", "starting_structure": "a calculated one from the Alexandria database"}, "values": {"mean_charges_e": {"Bi": 2.01, "Fe": 1.88, "Ga": 1.91, "O": -1.28}, "mean_basin_volumes_Å3": {"Bi": 19.2, "Fe": 8.8, "Ga": 9.8, "O": 15.2}}, "ground_state": {"method": "r²SCAN+U", "program": "our DFT code", "energy_above_hull_meV_per_atom": 119, "magnetic_order": "antiferromagnetic"}, "run_times": {"this_property": ["Our DFT code, r²SCAN+U single point with Bader charges (20 atoms, 144 k-points, spin-polarised): 64 s on 16 vCPUs (AMD EPYC)."]}}